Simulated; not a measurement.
{"formula": "EuYbSi4N7", "space_group": "P6_3mc", "property": "lattice thermal conductivity", "of": {"temperature_K": 600}, "method": {"name": "the phonons' Boltzmann equation by relaxation times, with three-phonon and isotope scattering but none by electrons or spins, and wave-like tunnelling between branches, on forces from r²SCAN", "program": "The DFT code and phono3py 4.13, with our own scripts for the force constants", "known_error": "In our tests near 300 K, some in PBEsol, crystals that were too anharmonic for this method or had imaginary modes came out at 0.3 to 4 times the measured value."}, "notes": ["The forces are those of the antiferromagnetic state that was calculated, at 0 K. Heat that the spins carry is left out, and so is their scattering of phonons. That scattering would lower the lattice's part, above all where the spins are disordered. In r²SCAN the crystal has no gap, or one of under 0.1 eV. Heat that electrons carry, which is most of a good metal's, is left out, and so is their scattering of phonons. In our test, InAs, InSb and black phosphorus, whose calculated gaps are under 0.1 eV, came within 13% of their measured conductivities. Cu, TiC and θ-TaN came within 15% of the lattice's part in published calculations that have that scattering, but W was 4 times as high. Al was about 2 to 3.5 times as high as published even without it. TiN, HfN, TaC and NbC, which were checked for their high values, were 4 to 9 times as high as published lattice parts.", "An element's sites are numbered in the order in which the structure lists them.", "The supercells' electrons are smeared by 0.2 eV, which weakens any anomaly that comes from the Fermi surface.", "The values leave out spin–orbit coupling.", "The remaining notes are on the crystal's structure and ground state.", "r²SCAN can make the volume of a compound of divalent Eu 5% too small. r²SCAN binds trivalent Yb too weakly, by about 0.6 eV for each Yb atom beyond its usual error, and divalent YbCl₂ by 0.4, in our tests against measurement. It also puts Yb's filled 4f levels too high, which narrows the gap of a compound of divalent Yb or closes it.", "r²SCAN can give a metal moments that are too large, or that the real one lacks, and can choose the wrong order."], "caution": "Some of these results are doubtful; see the notes after them.", "values": {"conductivity_W_per_m_K": null}, "structure": {"cell": {"a": 5.978, "c": 9.774}, "sites": [["Eu", "2b", "1/3", "2/3", 0], ["Yb", "2b", "1/3", "2/3", 0.3654], ["Si", "2a", 0, 0, 0.44], ["Si", "6c", 0.1735, 0.8265, 0.6742], ["N", "2a", 0, 0, 0.2497], ["N", "6c", 0.1534, 0.8466, 0.5008], ["N", "6c", 0.4897, 0.5103, 0.7257]], "relaxed_in": "r²SCAN", "starting_structure": "a measured one from the Crystallography Open Database"}, "ground_state": {"method": "r²SCAN", "program": "dft", "energy_above_hull_meV_per_atom": 0, "magnetic_order": "antiferromagnetic", "kind_of_order_is_decided_in_this_method": false}, "notes_on_the_results": {"notes": ["The conductivity isn't settled, since the fitted force constants give imaginary phonons, among them one of 119i cm⁻¹ at Γ, moving the atoms mostly perpendicular to c, with 88% of its kinetic energy on N (80% on N2) and 12% on Si (12% on Si2). That may be the fit's error or a real instability.", "With the imaginary modes simply left out, phono3py gives 2.3 W/(m K) at 600 K, as a mean over directions. That is by relaxation times and tunnelling, and without four-phonon scattering. It may be far off, and counts as no value. In our test in DFT, five real crystals with modes of up to 110i cm⁻¹ came out at 0.3 to 1.9 times their measured conductivities.", "Its stability wasn't tested further by a spectrum from frozen waves.", "The remaining notes are on the crystal's structure and ground state.", "The magnetic order is undecided, since the lowest states are too close to rank with confidence.", "Its orbitals stay ordered only under a strain of 1.5%, more than they cause, so that was kept, and its energy is a little above its minimum.", "A distortion to a lower symmetry shifts atoms by up to 0.01 Å, which is averaged out in the structure that is given.", "The ground state's Fermi level lies about 0.1 eV below a gap of about 1.8 eV, with 2 holes between them for every 26 atoms. r²SCAN puts europium's filled 4f states too high, which often closes a gap. In that functional the crystal's electrons nearly fill whole bands, so the real one may well be a semiconductor.", "A further run with spin–orbit coupling ended with markedly other moments than the ground state's, which may or may not be the coupling's doing."]}, "run_times": {"this_property": ["Drawing of randomly displaced supercells: 2 s on 4 vCPUs (AMD EPYC).", "r²SCAN single point, 58 runs (spin-polarised): from 2.0 min (78 atoms, 24 k-points) to 14 min (130 atoms, 48 k-points) on 16 vCPUs (AMD EPYC), summing to 4.4 h.", "phono3py, harmonic phonons, after a fit of force constants to given forces (26 atoms, 245 q-points): 2.8 min on 16 vCPUs (AMD EPYC).", "phono3py, phonon Boltzmann transport by relaxation times with three-phonon scattering, after a fit of force constants to given forces (26 atoms, 245 q-points): 5.1 min on 16 vCPUs (AMD EPYC).", "Together these used 72 vCPU-hours."]}}